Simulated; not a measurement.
{"formula": "Ca3SiO4Cl2", "space_group": "P2_1/c", "property": "refractive index and optical absorption", "method": {"name": "r²SCAN by independent particles, moved to HSE06's gap, without excitons, local fields, phonons or spin–orbit coupling", "program": "dft", "known_error": "In our tests on 54 crystals with direct gaps over 1.2 eV, it missed the refractive index measured below the gap by 3% on average, while Abbe numbers were about a quarter too high, and absorption near the edge was often only half the measured."}, "notes": ["The onsets share the error of HSE06's gap. In our tests on 19 crystals other than halides to which it gave over 6 eV, HSE06 missed the measured gap, mostly an edge of absorption, by 0.65 eV on average, and was usually too narrow.", "The remaining notes are on the crystal's structure and ground state.", "A real form can lie above another if it is made at high pressure or temperature. DFT can also misrank two forms, as r²SCAN puts rutile above anatase, and hcp Co above bcc.", "The gap in r²SCAN is typically 20 to 30% too narrow, by our tests."], "caution": "The crystal's structure or ground state is in some doubt; see the notes after the results.", "structure": {"cell": {"a": 5.892, "b": 10.183, "c": 10.95, "beta": 90}, "sites": [["Ca", "4e", 0.0682, 0.2082, 0.1195], ["Ca", "4e", 0.2521, 0.554, 0.1188], ["Ca", "4e", 0.4317, 0.6141, 0.6242], ["Si", "4e", 0.4316, 0.7396, 0.3707], ["O", "4e", 0.266, 0.7256, 0.9857], ["O", "4e", 0.2653, 0.7151, 0.2547], ["O", "4e", 0.3887, 0.1481, 0.6717], ["O", "4e", 0.4218, 0.1114, 0.0855], ["Cl", "4e", 0.0484, 0.0543, 0.8553], ["Cl", "4e", 0.2252, 0.1043, 0.3994]], "relaxed_in": "r²SCAN", "starting_structure": "a measured one from the Crystallography Open Database"}, "values": {"refractive_index_at_long_wavelengths": 1.72, "electronic_permittivity": 2.97, "refractive_index_at_589_nm": 1.74, "refractive_index_at_589_nm_by_polarisation": {"at 8° from c": 1.74, "along b": 1.74, "nearly perpendicular to the bc plane": 1.75}, "birefringence_at_long_wavelengths": 0.011, "birefringence_at_589_nm": 0.012, "abbe_number": 51, "onset_of_direct_absorption_at_1_per_μm_eV": 6.57, "onset_above_band_gap_eV": 0.28, "onset_of_direct_absorption_at_10_per_μm_eV": 7.2, "direct_absorption_at_589_nm_per_μm": 0, "efficiency_of_an_ideal_solar_cell_0.5_μm_thick_by_direct_absorption_percent": 0.0}, "ground_state": {"method": "r²SCAN", "program": "dft", "energy_above_hull_meV_per_atom": 9, "magnetic_order": "none"}, "notes_on_the_results": {"notes": ["Every transition is moved up by 0.84 eV, which makes the least direct gap 6.30 eV, as in HSE06. That is also its band gap, to within 0.02 eV.", "The transition across r²SCAN's least direct gap, at Γ, is weak: its Kane energy 2|p|²/m is 0.57 eV, as a mean over polarisations. The first transition at that point whose mean Kane energy is 1 eV or more lies 0.49 eV higher.", "Some polarisation reaches 1 per μm at 6.38 eV, and at 6.69 eV all of them do, a spread of 0.31 eV. The first polarisation lies nearly perpendicular to the ab plane and the last at 25° from a, 74° apart.", "Up to 13 eV, the mean ε₂, smoothed by 0.1 eV, has a peak of 5.2 at 9.7 eV.", "The remaining notes are on the crystal's structure and ground state.", "The crystal lies 9 meV per atom above another structure of this formula, a measured one (COD 2106044) in space group P2_1/c too but with its atoms arranged differently."]}, "run_times": {"this_property": ["HSE06 single point with band energies (40 atoms, 8 k-points, bands at 5 k-points): 26 s on 32 vCPUs (AMD EPYC).", "r²SCAN single point with independent-particle optics (40 atoms, 36 k-points, 18-point k-mesh for the optics, 337 bands, k·p interpolation between the k-points): 67 s on 16 vCPUs (AMD EPYC).", "r²SCAN single point with independent-particle optics (40 atoms, 36 k-points, 1 k-point for the optics, 141 empty bands): 30 s on 16 vCPUs (AMD EPYC).", "Together these used 40 vCPU-minutes."]}}